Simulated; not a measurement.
{"material": "Al(111) on Ti-ended TiB₂(0001) (aluminium diboride structure)", "family": "metal films on borides", "design": {"metal": "Al(111)", "substrate": "TiB2(0001):Ti"}, "interface": "Al(111) on Ti-ended TiB₂(0001) (aluminium diboride structure)", "metal_structure": "fcc", "model": "A clean film on a clean face, at 0 K. It is strained to a common cell with at least six of its atoms to a layer, and never to a smaller one or a multiple of that, even where the two lattices match, so it usually meets the face at many different sites. The work of adhesion is the work to part them, or twice the metal's surface energy if that is less. The contact angle follows from it by the Young–Dupré equation.", "method": "r²SCAN+rVV10 with PAW at 450 eV, in the DFT code. The learned potential PET-MAD searched for the face's reconstruction and the film's placing, and DFT relaxed the lowest that it found, with the ceramic's lower half held and the film's outer layers rigid. There is no dipole correction. Each material's crystal and surface energy, and an insulator's band edges, were calculated once beforehand, and aren't among this design's timed runs.", "check_against_measurements": {"summary": "The work of adhesion was compared with published wetting, mostly read at second hand (Samsonov 1973, Passerone 2006 and 2007, and others). Nearly all is of liquid drops, whose works were divided by 0.78, the median ratio of the liquids' measured tensions to the calculated surface energies. On 18 pairs, changes were 1.21 J/m² off, against 1.36 for predicting none. All 18 were calculated to wet fully, though 13 were measured at over 90°, perhaps on oxidised faces. Each value is then twice the metal's surface energy, whatever the substrate. With one disputed pair, Cu on TiB₂, the method is no better than predicting no change. The height is unchecked. Those pairs are all on TiB₂, ZrB₂ and HfB₂, so the other borides are unchecked, as are films of Sb, Bi and compounds.", "properties": {"work of adhesion": {"bar": "missed, with an error in a change of 1.21 J/m² where at most 0.45 was allowed, and 55% of signs right where 80% were needed", "least_change_taken_as_resolved": "1.3 J/m²"}}}, "caution": "Some of these results are doubtful; see the notes after them.", "work_of_adhesion_J_per_m2": 2.06, "work_to_part_J_per_m2": 3.99, "work_to_part_before_sides_relax_J_per_m2": 4.21, "work_to_part_by_PET_MAD_J_per_m2": 3.77, "given_back_as_sides_relax_J_per_m2": {"film": 0.19, "ceramic": 0.04}, "contact_angle_degrees": 0, "metal_surface_energy_J_per_m2": 1.03, "ceramic_surface_energy_mean_of_both_faces_J_per_m2": 4.68, "first_layer_above_highest_ceramic_atom_angstrom": 2.26, "first_layer_to_nearest_ceramic_atom": {"Al–Ti": {"least_angstrom": 2.63, "mean_angstrom": 2.69, "film_atoms": 9, "film_atoms_near_the_least": 9, "near_means_within_angstrom": 0.35}, "Al–B": {"least_angstrom": 3.82, "mean_angstrom": 4.01, "film_atoms": 9, "film_atoms_near_the_least": 8, "near_means_within_angstrom": 0.35}}, "in_the_top_angstrom_of_a_cell_of_the_bare_face": "1 Ti", "area_angstrom2": 55.4, "film_principal_strains": [-0.055, -0.055], "angle_as_laid_between_film_shortest_in_plane_bond_and_face_shortest_repeat_degrees": 19.1, "k_mesh": [4, 4, 1], "structure_relaxed_by_PET_MAD": {"cell_angstrom": [[-7.556, 2.618, 0.0], [-6.045, -5.235, 0.0], [0.0, 0.0, 28.442]], "elements": ["Ti", "Ti", "Ti", "Ti", "Ti", "Ti", "Ti", "B", "B", "B", "B", "B", "B", "B", "B", "B", "B", "B", "B", "B", "B", "Ti", "Ti", "Ti", "Ti", "Ti", "Ti", "Ti", "B", "B", "B", "B", "B", "B", "B", "B", "B", "B", "B", "B", "B", "B", "Ti", "Ti", "Ti", "Ti", "Ti", "Ti", "Ti", "B", "B", "B", "B", "B", "B", "B", "B", "B", "B", "B", "B", "B", "B", "Al", "Al", "Al", "Al", "Al", "Al", "Al", "Al", "Al", "Al", "Al", "Al", "Al", "Al", "Al", "Al", "Al", "Al", "Al", "Al", "Al", "Al", "Al", "Al", "Al", "Al", "Al", "Al", "Al", "Al", "Al", "Al", "Al", "Al", "Al", "Al"], "positions_angstrom": [[-10.505, -2.614, 13.425], [-9.031, 0.058, 13.432], [-7.58, -2.673, 13.422], [-6.1, 0.001, 13.43], [-4.544, -2.614, 13.565], [-3.058, 0.052, 13.417], [-7.526, 2.559, 13.438], [-4.54, 0.873, 11.867], [-9.064, -1.735, 11.869], [-7.55, -4.368, 11.869], [-6.044, -1.756, 11.887], [-12.08, -1.737, 11.893], [-3.033, -1.74, 11.89], [-7.555, 0.874, 11.846], [-9.066, -3.489, 11.842], [-7.556, -0.877, 11.87], [-6.033, -3.496, 11.891], [-4.544, -0.879, 11.888], [-10.579, -0.859, 11.894], [-1.516, -0.869, 11.869], [-6.038, 1.75, 11.872], [-10.579, -2.612, 10.263], [-9.071, 0.003, 10.262], [-7.552, -2.618, 10.262], [-6.044, -0.002, 10.262], [-4.534, -2.617, 10.273], [-3.025, -0.002, 10.262], [0.004, 0.003, 10.263], [-4.534, 0.872, 8.652], [-9.068, -1.745, 8.652], [-7.556, -4.363, 8.652], [-6.045, -1.745, 8.652], [-12.09, -1.745, 8.652], [-3.022, -1.745, 8.652], [-7.556, 0.872, 8.652], [-9.068, -3.49, 8.652], [-7.556, -0.872, 8.652], [-6.045, -3.49, 8.652], [-4.534, -0.872, 8.652], [-10.579, -0.872, 8.652], [-1.511, -0.872, 8.652], [-6.045, 1.745, 8.652], [-10.579, -2.618, 6.996], [-9.068, 0.0, 6.996], [-7.556, -2.618, 6.996], [-6.045, 0.0, 6.996], [-4.534, -2.618, 6.996], [-3.022, 0.0, 6.996], [0.0, 0.0, 6.996], [-4.534, 0.872, 5.5], [-9.068, -1.745, 5.5], [-7.556, -4.363, 5.5], [-6.045, -1.745, 5.5], [-12.09, -1.745, 5.5], [-3.022, -1.745, 5.5], [-7.556, 0.872, 5.5], [-9.068, -3.49, 5.5], [-7.556, -0.873, 5.5], [-6.045, -3.49, 5.5], [-4.534, -0.873, 5.5], [-10.579, -0.873, 5.5], [-1.511, -0.873, 5.5], [-6.045, 1.745, 5.5], [-6.894, -1.618, 15.735], [-4.823, -0.027, 15.746], [-9.03, -3.494, 15.652], [-4.477, -2.61, 16.3], [-2.416, -1.014, 15.737], [-6.565, -4.18, 15.767], [-9.638, -1.014, 15.768], [-7.52, 0.87, 15.695], [-11.716, -2.584, 15.759], [-8.525, -2.025, 18.125], [-6.51, -0.279, 18.185], [-10.536, -3.78, 18.121], [-6.044, -2.898, 18.334], [-3.966, -1.115, 18.337], [-8.011, -4.641, 18.123], [-11.017, -1.192, 18.342], [-9.02, 0.593, 18.185], [-13.055, -2.905, 18.193], [-10.034, -2.317, 20.639], [-8.019, -0.572, 20.639], [-6.004, 1.173, 20.639], [-7.515, -3.19, 20.639], [-5.5, -1.444, 20.639], [-3.485, 0.301, 20.639], [-4.996, -4.062, 20.639], [-2.982, -2.317, 20.639], [-0.966, -0.572, 20.639], [-7.012, -1.735, 22.942], [-4.996, 0.01, 22.942], [-9.027, -3.48, 22.942], [-4.493, -2.608, 22.942], [-2.478, -0.863, 22.942], [-6.508, -4.353, 22.942], [-9.53, -0.863, 22.942], [-7.515, 0.882, 22.942], [-11.545, -2.608, 22.942]]}, "structure_relaxed_by_DFT": {"cell_angstrom": [[-7.556, 2.618, 0.0], [-6.045, -5.235, 0.0], [0.0, 0.0, 28.442]], "elements": ["Ti", "Ti", "Ti", "Ti", "Ti", "Ti", "Ti", "B", "B", "B", "B", "B", "B", "B", "B", "B", "B", "B", "B", "B", "B", "Ti", "Ti", "Ti", "Ti", "Ti", "Ti", "Ti", "B", "B", "B", "B", "B", "B", "B", "B", "B", "B", "B", "B", "B", "B", "Ti", "Ti", "Ti", "Ti", "Ti", "Ti", "Ti", "B", "B", "B", "B", "B", "B", "B", "B", "B", "B", "B", "B", "B", "B", "Al", "Al", "Al", "Al", "Al", "Al", "Al", "Al", "Al", "Al", "Al", "Al", "Al", "Al", "Al", "Al", "Al", "Al", "Al", "Al", "Al", "Al", "Al", "Al", "Al", "Al", "Al", "Al", "Al", "Al", "Al", "Al", "Al", "Al", "Al", "Al"], "positions_angstrom": [[-10.527, -2.622, 13.414], [-9.034, 0.038, 13.418], [-7.583, -2.655, 13.412], [-6.088, 0.007, 13.417], [-4.537, -2.616, 13.54], [-3.041, 0.044, 13.41], [-7.54, 2.573, 13.42], [-4.538, 0.871, 11.876], [-9.066, -1.739, 11.876], [-7.551, -4.366, 11.876], [-6.043, -1.753, 11.901], [-12.082, -1.74, 11.903], [-3.029, -1.742, 11.902], [-7.555, 0.873, 11.858], [-9.066, -3.49, 11.855], [-7.554, -0.877, 11.876], [-6.036, -3.494, 11.901], [-4.54, -0.877, 11.9], [-10.578, -0.863, 11.903], [-1.515, -0.87, 11.877], [-6.039, 1.749, 11.878], [-10.58, -2.612, 10.269], [-9.072, 0.001, 10.269], [-7.55, -2.618, 10.269], [-6.043, -0.004, 10.269], [-4.533, -2.618, 10.284], [-3.025, -0.004, 10.269], [0.004, 0.004, 10.27], [-4.534, 0.872, 8.652], [-9.068, -1.745, 8.652], [-7.556, -4.363, 8.652], [-6.045, -1.745, 8.652], [-12.09, -1.745, 8.652], [-3.022, -1.745, 8.652], [-7.556, 0.872, 8.652], [-9.068, -3.49, 8.652], [-7.556, -0.872, 8.652], [-6.045, -3.49, 8.652], [-4.534, -0.872, 8.652], [-10.579, -0.872, 8.652], [-1.511, -0.872, 8.652], [-6.045, 1.745, 8.652], [-10.579, -2.618, 6.996], [-9.068, 0.0, 6.996], [-7.556, -2.618, 6.996], [-6.045, 0.0, 6.996], [-4.534, -2.618, 6.996], [-3.022, 0.0, 6.996], [0.0, 0.0, 6.996], [-4.534, 0.872, 5.5], [-9.068, -1.745, 5.5], [-7.556, -4.363, 5.5], [-6.045, -1.745, 5.5], [-12.09, -1.745, 5.5], [-3.022, -1.745, 5.5], [-7.556, 0.872, 5.5], [-9.068, -3.49, 5.5], [-7.556, -0.873, 5.5], [-6.045, -3.49, 5.5], [-4.534, -0.873, 5.5], [-10.579, -0.873, 5.5], [-1.511, -0.873, 5.5], [-6.045, 1.745, 5.5], [-6.929, -1.613, 15.746], [-4.838, -0.027, 15.748], [-9.043, -3.491, 15.672], [-4.5, -2.611, 16.283], [-2.423, -1.012, 15.745], [-6.582, -4.189, 15.763], [-9.656, -1.009, 15.761], [-7.533, 0.874, 15.684], [-11.724, -2.596, 15.757], [-8.536, -2.02, 18.176], [-6.524, -0.288, 18.218], [-10.543, -3.787, 18.179], [-6.044, -2.906, 18.361], [-3.979, -1.125, 18.362], [-8.011, -4.644, 18.178], [-11.023, -1.184, 18.356], [-9.029, 0.601, 18.213], [-13.054, -2.91, 18.217], [-10.042, -2.317, 20.682], [-8.027, -0.572, 20.682], [-6.012, 1.173, 20.682], [-7.523, -3.189, 20.682], [-5.508, -1.444, 20.682], [-3.493, 0.301, 20.682], [-5.004, -4.062, 20.682], [-2.99, -2.317, 20.682], [-0.974, -0.572, 20.682], [-7.02, -1.735, 22.985], [-5.004, 0.01, 22.985], [-9.035, -3.48, 22.985], [-4.501, -2.608, 22.985], [-2.486, -0.863, 22.985], [-6.516, -4.353, 22.985], [-9.538, -0.863, 22.985], [-7.523, 0.882, 22.985], [-11.553, -2.608, 22.985]]}, "work_of_adhesion_is_capped": "The calculated work to part is larger than the metal's own work of cohesion, so the work of adhesion is the latter. The work to part is the interface's, and a margin of under about 0.1 J/m² doesn't settle which would break first.", "notes_on_the_results": {"known_limit": "The work to part is the strained film's, while the metal's surface energy is the unstrained one. The contact angle, the cap on the work of adhesion and any interface energy therefore mix the two, and may be biased where the strain changes the film's area by over 5%, as it does in this cell. The size of that bias wasn't calculated. "}, "run_times": ["search of a film's placings with PET-MAD (99 atoms): 60 s on 16 vCPUs (Intel Xeon).", "r²SCAN+rVV10 relaxation of a slab, 5 runs (36 to 99 atoms): 23 to 120 s each on 16 vCPUs (AMD EPYC)."]}